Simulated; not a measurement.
{"formula": "Zr2VZnN", "space_group": "P4/mmm", "property": "magnetic ground state among collinear orders", "method": {"name": "r²SCAN", "program": "dft", "known_error": "On metals of V to Ni other than oxides and halides in our tests, it told rightly whether a magnet has a net moment or is an antiferromagnet in 82 of 96, made strong magnets' net moments 14% too large on average, and gave moments to 13 of 22 that have no magnetic order. Its competing phases and elements may have used any of our builds. Put on one zero, their energies agreed within 0.13 meV per atom in nine of ten, but about one magnetic run in fifty ended in another state."}, "notes": ["The moments are spins alone, and a site's is that within a sphere whose radius is about 0.4 of its atom's shortest bond.", "Plain r²SCAN's moments in the antiferromagnetic metals that we tested were about right where the measured ones are large, but 1 to 2 μB too high where those are about 2 μB or less. Plain r²SCAN also gives moments, small or large, to many metals that have no magnetic order."], "caution": "Some of these results are doubtful; see the notes after them.", "structure": {"cell": {"a": 4.486, "c": 3.902}, "sites": [["Zr", "2e", 0, 0.5, 0.5], ["V", "1a", 0, 0, 0], ["Zn", "1c", 0.5, 0.5, 0], ["N", "1b", 0, 0, 0.5]], "relaxed_in": "r²SCAN", "starting_structure": "a calculated one from the Alexandria database"}, "values": {"magnetic_order": "antiferromagnetic", "kind_of_order_is_decided_in_this_method": true, "net_moment_μB_per_formula_unit": 0.0, "site_moments_μB": {"V": [1.21, -1.21], "Zn": [0.03, -0.03]}, "list_of_orders": [{"order": "the ground state's order (spins opposed in all of the V–V pairs at 3.90 Å and none at 4.49 Å)", "energy_meV_per_magnetic_atom": -178}, {"order": "spins opposed in all of the V–V pairs at 3.90 Å and half at 4.49 Å", "energy_meV_per_magnetic_atom": -105}, {"order": "spins opposed in all of the V–V pairs at 3.90 Å and all at 4.49 Å (0.7 μB on V)", "energy_meV_per_magnetic_atom": -35}, {"order": "parallel spins (0.9 μB on V)", "energy_meV_per_magnetic_atom": 0}]}, "ground_state": {"method": "r²SCAN", "program": "dft", "energy_above_hull_meV_per_atom": 45}, "notes_on_the_results": {"notes": ["By their coarse meshes of k-points, the list's energies can be several meV off.", "Spins are opposed in all of the V–V pairs at 3.90 Å and in none at 4.49 Å. The spins form alternating (001) layers, 3.9 Å apart. The pairs that N bridges at over 140° are V–N–V at 3.90 Å (180°), all opposed. Only some starts reach its moments, and DFT often gives such a metal moments that the real one lacks, so this one's may not be real.", "This is the lowest state found from 15 collinear starts. The list's distances and energies, per V, are from rougher runs with fewer k-points, on one structure close to the final one. With the two compared states relaxed and with the full k-points, this state lies 120 meV per V below the state without moments. The list leaves out further states, from +21 up.", "The ground state's bands, in r²SCAN, touch or overlap only slightly, and that functional can close a real gap."]}}